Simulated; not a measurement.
{"formula": "EuScGe", "space_group": "I4/mmm", "property": "altermagnetism and spin splitting", "method": {"name": "r²SCAN", "program": "dft", "known_error": "Its classing of a given order agreed with a second analysis for all 137 antiferromagnets in our tests, so it is as sure as the calculated order and structure."}, "notes": ["The remaining notes are on the crystal's structure and ground state.", "r²SCAN puts Eu's filled 4f levels too high, which narrows the gap of a compound of divalent Eu or closes it, and its volume can be 5% too small.", "r²SCAN can choose the wrong magnetic order in a metal."], "structure": {"cell": {"a": 4.386, "c": 15.999}, "sites": [["Eu", "4e", 0, 0, 0.1756], ["Sc", "4c", 0, 0.5, 0], ["Ge", "4e", 0, 0, 0.3809]], "relaxed_in": "r²SCAN", "starting_structure": "a calculated one from the Materials Project"}, "values": {"is_altermagnet": false, "largest_spin_moment_within_a_sphere_μB": 6.88}, "ground_state": {"method": "r²SCAN", "program": "dft", "energy_above_hull_meV_per_atom": 16, "magnetic_order": "antiferromagnetic"}, "notes_on_the_results": {"notes": ["In the calculated order, spins are parallel out to 4.39 Å, and opposed in all of the Eu–Eu pairs at 5.62 Å and in none at 6.20 Å. The real crystal's pattern can be another.", "It isn't an altermagnet, since a translation takes one spin's atoms to the other's, which makes the two spins' bands the same at every k-point. None of the orders that were searched is one."]}}